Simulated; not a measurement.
{"formula": "WOF4", "space_group": "I4", "property": "point defect", "of": {"defect": "interstitial F"}, "method": {"name": "r²SCAN+rVV10 supercell at one k-point, searched from several starting structures in PBEsol, corrected for its size, and set against HSE06's band edges", "program": "VASP 6.6.1, with our DFT code for the band edges and the permittivity, and pydefect 0.10.1 for the correction"}, "notes": ["Charges from +3 to −1 were calculated, in a supercell of 60 atoms whose images lie 9.8 Å apart. There, at one mean-value k-point, away from Γ, VASP relaxed 16 defect structures with PBEsol, and then, with r²SCAN+rVV10, the best at each charge that the defect held. A relaxation stops, often at its first step in the second functional, once it is predicted to gain under 4 meV more in the first or 8 meV in the second, and that gain is counted. One that runs out of steps may have up to 50 meV left. The size correction (after Kumagai and Oba) uses a static permittivity of 4.0 to 5.6 by axis.", "The remaining notes are on the crystal's structure and ground state.", "In a wide-gap oxide of Ti, V, Nb, Ta, Mo or W, the gap in r²SCAN+rVV10 is typically 0 to 15% below the measured edge of absorption, by our tests.", "With spin–orbit coupling a gap in r²SCAN+rVV10 is usually too narrow, so it needn't be nearer the real one than the gap without."], "caution": "Some of these results are doubtful; see the notes after them.", "structure": {"cell": {"a": 6.317, "c": 3.955}, "sites": [["W", "2a", 0, 0, 0], ["O", "2a", 0, 0, 0.4346], ["F", "8c", 0.0857, 0.2746, 0.9186]], "relaxed_in": "r²SCAN+rVV10", "starting_structure": "a calculated one from the Materials Project"}, "values": {"host_band_gap_eV": 6.28, "stable_charges": [2, 1, 0, -1], "transition_levels": [{"charges": "+2/+1", "above_valence_band_eV": 1.52, "below_conduction_band_eV": 4.76}, {"charges": "+1/0", "above_valence_band_eV": 1.66, "below_conduction_band_eV": 4.62}, {"charges": "0/-1", "above_valence_band_eV": 3.34, "below_conduction_band_eV": 2.94}], "formation_energy_with_fermi_level_at_valence_band_top_eV": {"+2": -0.35, "+1": 1.17, "0": 2.83, "-1": 6.17}, "formation_energy_with_fermi_level_in_mid_gap_eV": 2.83, "growth_for_these_energies": {"favours_the_defect": "most", "chemical_potentials_from_elements_at_0_K_eV": {"F": -2.28}, "in_equilibrium_with": ["O₂ gas at 1000 K and 1 bar", "solid WF₆ from the Materials Project"]}, "opposite_growth": {"chemical_potentials_from_elements_at_0_K_eV": {"F": -3.42}, "in_equilibrium_with": ["elemental W", "solid WO₂ from the Materials Project"], "adds_to_formation_energy_eV": 1.14}, "unpaired_electrons": {"+2": 1, "+1": 0, "0": 1, "-1": 0}, "capture_of_a_carrier": {"charge_before": -1, "captures": "hole", "zero_phonon_line_eV": 3.34, "relaxation_energy_eV": 1.54, "mean_phonon_energy_meV": 33, "huang_rhys_factor": 47.1, "classical_barrier_to_nonradiative_capture_eV": 0.53, "emission_peak_if_radiative_eV": 1.8, "emission_width_at_300_K_eV": 0.7}}, "ground_state": {"method": "r²SCAN+rVV10", "program": "our DFT code", "energy_above_hull_meV_per_atom": 0, "magnetic_order": "none"}, "notes_on_the_results": {"notes": ["Aligned by the mean electrostatic potential, HSE06's valence-band top lies 0.89 eV below r²SCAN+rVV10's, and its conduction-band bottom 0.50 eV above r²SCAN+rVV10's, whose gap is 4.89 eV with the supercell's settings. These values leave out spin–orbit coupling, which narrows the ground state's gap by 0.13 eV. Unless it is said below, a deep level stays put while those edges move, so its depth changes by that edge's shift.", "At a charge of −1, it has 1 W at 1.87 Å and 1 F at 2.24 Å, and one F atom has moved 0.8 Å away from it. At a charge of 0, with one unpaired electron and 68% of the atoms' spin on one O, it has 1 W at 1.90 Å, 1 O at 2.01 Å and 1 F at 2.25 Å, and one F atom has moved 0.8 Å away from it. At a charge of +1, it has 1 O at 1.44 Å. At a charge of +2, with one unpaired electron and 74% of the atoms' spin on one O, it has 1 O at 1.35 Å, and 2 W atoms have moved 0.7 to 0.8 Å off their sites.", "From its element at 0 K, whatever else that would form, it costs 2.28 eV less.", "At a charge of −1 the defect can capture a hole from the valence-band top, which frees 3.34 eV. The atoms then move, by 5.8 amu^½ Å in mass-weighted distance, and give 1.54 eV to phonons, so the emission peaks at 1.80 eV. Of that relaxation, 0.28 eV is the correction for the cell's size, mostly for the ions' polarisation beyond it. The motion and its forces are only those within the cell. By the forces that set off that motion, the phonons' mean energy is 33 meV, and so the Huang–Rhys factor is 47. That makes the band 0.53 eV wide at half its height in the cold, and 0.70 eV at 300 K. The two states' parabolas cross 0.53 eV up, which is the classical barrier to capture without light. Any error in HSE06's gap passes into these energies. Stiff modes rule the phonons' mean energy, so the Huang–Rhys factor is a lower bound. The hole is taken from its band's edge, though by this method it first traps itself in this crystal, by 1.14 eV, which would lower the zero-phonon line by as much. In our tests in GaN, this method's emission peaks were 0.15 to 0.9 eV too low.", "With the Fermi level at the valence-band top, the formation energy is 0.70 eV at a charge of +3. By these runs that charge is never stable, and in a larger cell the defect may not keep it.", "F₂ and O₂ are taken as no richer than at 1000 K and 1 bar, and all else is at 0 K. With the Fermi level less than 0.18 eV above the valence-band top, or less than 0.12 eV below the conduction-band bottom, its energy is below zero, so it would form until it had pushed the Fermi level back.", "The charge +1 is stable by only 0.07 eV, which is within this method's error, so it may not be stable at all. Each charge's spin was chosen at a k-point that splits degenerate levels, and in PBEsol unless another came close there, so a higher one may be the true one. Only its likeliest places were calculated, so a lower one may have been missed. Only the nearest neighbours are listed, so longer bonds may be left out. In such a compound of W, HSE06's gap may be too wide as well as too narrow, and the levels' depths err with it. The edges' error also passes into the formation energies of charged states, and of those with a shallow or localised carrier."], "on_the_method": {"known_error": "This sort of defect wasn't checked systematically, but donors' levels deeper than 0.1 eV were 0.4 eV from measured ones on average, and anion vacancies' 0.6 eV; formation energies were 0.5 eV off for Schottky and Frenkel pairs, nearly all in halides, and a like calculation of neutral oxygen vacancies was 0.8 eV off."}}, "run_times": {"this_property": ["Our DFT code, r²SCAN single point, 2 runs (6 atoms): 5 s (108 k-points) and 9 s (500 k-points) on 4 vCPUs (AMD EPYC).", "Our DFT code, r²SCAN single point with band energies, 3 runs (6 atoms, 108 k-points): from 6 s (bands at 59 k-points) to 10 s (bands at 113 k-points) on 4 vCPUs (AMD EPYC), summing to 22 s.", "Our DFT code, HSE06 single point with band energies (6 atoms, 81 k-points, bands at 5 k-points): 18 s on 16 vCPUs (AMD EPYC).", "Our DFT code, r²SCAN single point with band energies (6 atoms, 360 k-points, bands at 4 k-points): 7 s on 4 vCPUs (AMD EPYC).", "Our DFT code, r²SCAN DFPT Γ-point phonons, permittivity and Born charges with their ground state (6 atoms, 108 k-points, further k-points of its own for the field's response): 46 s on 4 vCPUs (Intel Xeon Platinum 8223CL).", "pydefect, finite-size charge corrections, 19 runs: 2 to 4 s each on 4 vCPUs (Intel Xeon), summing to 43 s.", "Its runs, timed or not, include those on the perfect crystal, and any on an element, but not those behind its hull of competing phases."]}}